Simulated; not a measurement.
{"property": "core-level binding energies and their shifts (XPS)", "surface": "bare Rh(111)", "species": "H2O2 (hydrogen peroxide), after a reaction on the surface. It is split into O (bonded to the surface's Rh) and H2O (bonded to the surface's Rh). Within the adsorbate 1 O–O and 1 O–H bonds opened and 1 O–H bond formed.", "structure_from": "r²SCAN+rVV10 in our DFT code relaxed it, after a search with a learned potential. That search was for the whole adsorbate and met this product on the way, so other products may lie lower, and the barrier to it wasn't calculated. In that functional it lies at -3.96 eV from the clean slab and the free adsorbate.", "series": ["Core levels of the products of the adsorption of oxidants on bare Rh(111), changing the oxidant", "Core levels of the products of the adsorption of H2O2 on the close-packed faces of bare metals, changing the metal"], "slab": "The slab was cut from the bulk crystal, with 4 atomic layers. The lowest 2 are held at the bulk's places. Here its cell has 64 Rh, 2 O and 2 H in all, on 0.99 nm², which makes 1.01 of the added species per nm².", "definition": "A binding energy is the energy that takes one electron out of that atom's core shell, with the other electrons relaxed and the nuclei held, as in the main line of an X-ray photoelectron spectrum (XPS). It counts from the Fermi level. For a shift from a gas, the clean face's work function is added. A shift is this line less the other, so that a positive one is a higher binding energy. Its initial-state part is the change in the depth of the shell's Kohn–Sham level without a hole, and its final-state part is the rest, which is negative where the hole is better screened. Satellites, multiplets and vibrations are left out.", "method": "Plane-wave PAW DFT in VASP 6.6.1, in r²SCAN, RPBE and PBEsol, all on that one structure, with a cutoff of 450 eV, real-space projectors, Gaussian smearing of 0.15 eV, a Γ-centred 3×3 mesh, and the Coulomb kernel cut off across the vacuum. The PAW files are Rh, O and H. Each energy is the difference of two self-consistent total energies, with and without the hole (ΔSCF). The hole is spherical and has no spin, and the rest of the core is frozen. The runs have no spin. The electron goes to the Fermi level. Our own classical correction, for a charge and its mirror image with the calculated dipole, takes out the repulsion of the hole's periodic images. Charges are Bader's, from critic2, and count the hole's own. They're only a rough guide to a shift, since a hole makes its atom's basin swell, and the border between two atoms of one element moves easily. So a species' gain of Bader electrons overstates what the hole draws from the slab, most of all where its atom is bonded to the surface. A bond here is a distance within about 0.4 Å of the sum of two covalent radii.", "scale": "The calculation gives only differences, so each functional is made to match one measured line of each element, which no shift depends on: O 1s at 539.9 eV in H2O gas (as given by Ozaki et al., 2016); Rh 3d5/2 at 307.2 eV from the Fermi level in rhodium (as given by the X-Ray Data Booklet).", "known_errors": "Our lab check was on faces of metals, clean and with atoms or small molecules. r²SCAN missed 19 measured shifts of the substrate's own top atoms by 0.07 eV on average, or 20% of their mean size (RPBE by 0.06 eV and PBEsol by 0.06 eV), and by 0.1 at most, and had the right sign in 15 of the 15 of 0.2 eV or more. It missed 34 binding energies by 0.20 eV on average, or 0.05% (RPBE by 0.26 eV and PBEsol by 0.27 eV), and by 0.7 at most. In a change of those from one species or surface to another it missed by 0.29 eV, or 23% of the changes' mean size. That met our own marks. On the molecules by which we chose the PAW files, r²SCAN's shifts differed on average from those of all-electron PySCF, whose whole core relaxes, by 0.03 eV for O (2%; 8 molecules; 0.05 eV in the final-state part alone). No all-electron calculation has tested the frozen core of Rh. In tests on Al, Cu or Ru, a line moved by 0.02 eV on average and 0.07 at most with the holes twice as far apart, at the same coverage (6 holes, in PBEsol); by 0.01 eV on average and 0.02 at most with a finer k-mesh (6 holes, in PBEsol); by 0.04 eV on average and 0.14 at most with a cutoff of 600 eV and exact projectors (6 holes, in r²SCAN). At the top of a tall species the holes' distance moved one by 0.11 eV. No thicker slab of a metal was tested. No shift of a surface species from a free molecule was checked against measurements, and such a one also has the error of the face's vacuum level. The lines are for this coverage, and include the field of the species in the other cells. In three PBEsol tests outside metals, a quarter of the coverage moved a line by 0.14 to 0.37 eV, or 14 to 27% of the species' change to the vacuum level. A line also depends on its structure: bonds 0.02 Å shorter moved one molecule's Hf 4f by 0.22 eV.", "substrate": {"about": "Its own lines are of a hole in a supercell of 64 atoms of the bulk crystal, at the slab's calculated lattice. The scales' crystals have lattices of their own, so even a pure metal's line can differ a little from the one that sets its scale.", "binding_energy_eV": {"Rh 3d5/2": {"r²SCAN": 307.22, "RPBE": 307.22, "PBEsol": 307.22}}, "clean_face's_work_function_eV": {"r²SCAN": 5.14, "RPBE": 4.97, "PBEsol": 5.29}, "work_function_with_the_species_in_r²SCAN_eV": 4.76}, "lines": [{"line": "O 1s", "atom": "O1", "which_is": "O, bonded to 3 Rh of the surface", "atoms_like_it_with_itself": 1, "bond_lengths_ang": {"surface Rh": [1.97, 1.98, 1.98]}, "height_over_the_clean_face's_outermost_heavy_atom_ang": 1.3, "binding_energy_eV": {"r²SCAN": 530.02, "RPBE": 530.16, "PBEsol": 530.37}, "shifts": [{"from": "free H2O2's O bonded to H and O", "eV": {"r²SCAN": -5.72, "RPBE": -5.72, "PBEsol": -5.31}, "initial-state_part_in_r²SCAN_eV": 0.35, "final-state_part_in_r²SCAN_eV": -6.07}], "in_r²SCAN": {"bader_charge_without_and_with_the_hole_e": [-0.76, -0.62], "species'_gain_of_bader_electrons_with_the_hole": 0.87, "correction_for_the_hole's_images_already_included_eV": 0.0}}, {"line": "O 1s", "atom": "O2", "which_is": "O in H2O, bonded to 2 H, and to Rh of the surface", "atoms_like_it_with_itself": 1, "bond_lengths_ang": {"H": [0.97, 0.97], "surface Rh": [2.25]}, "height_over_the_clean_face's_outermost_heavy_atom_ang": 2.3, "binding_energy_eV": {"r²SCAN": 533.16, "RPBE": 533.08, "PBEsol": 533.01}, "shifts": [{"from": "free H2O2's O bonded to H and O", "eV": {"r²SCAN": -2.58, "RPBE": -2.79, "PBEsol": -2.67}, "initial-state_part_in_r²SCAN_eV": 0.64, "final-state_part_in_r²SCAN_eV": -3.22}], "in_r²SCAN": {"bader_charge_without_and_with_the_hole_e": [-1.25, null], "species'_gain_of_bader_electrons_with_the_hole": 0.49, "correction_for_the_hole's_images_already_included_eV": -0.02}}, {"line": "Rh 3d5/2", "atom": "Rh3", "which_is": "surface Rh bonded to 9 Rh, and to O of the species", "atoms_like_it_with_itself": 4, "bond_lengths_ang": {"Rh": "2.67 to 2.75", "species O": [1.98]}, "height_over_the_clean_face's_outermost_heavy_atom_ang": 0.1, "binding_energy_eV": {"r²SCAN": 307.13, "RPBE": 307.11, "PBEsol": 307.1}, "shifts": [{"from": "the substrate's own line", "eV": {"r²SCAN": -0.09, "RPBE": -0.11, "PBEsol": -0.12}, "initial-state_part_in_r²SCAN_eV": -0.23, "final-state_part_in_r²SCAN_eV": 0.14}], "in_r²SCAN": {"bader_charge_without_and_with_the_hole_e": [0.15, 0.02], "range_of_the_like_atoms'_initial-state_shifts_from_this_one_eV": [-0.07, 0.07], "correction_for_the_hole's_images_already_included_eV": 0.0}}], "agreement_of_the_functionals": {"shifts_whose_sign_they_agree_on": 2, "shifts_whose_sign_they_disagree_on": 0, "other_shifts_within_0.1_eV_of_zero_in_one_or_more": 1, "their_mean_span": "0.22 eV, or 8% of the shifts' mean size"}, "clean_face's_top_atoms'_binding_energies_in_r²SCAN_eV": ["Rh bonded to 9 Rh, 0.0 Å deep: 306.79", "Rh bonded to 12 Rh, 2.2 Å deep: 307.41"], "structure": {"about": "In Å, with z along the outward normal. The atoms with lines are numbered, and the rest of the species and the slab's nearest atoms follow.", "cell_ang": [[10.714, 0.0, 0.0], [-5.357, 9.279, 0.0], [0.0, 0.0, 20.0]], "atoms": ["O1 0.00 0.00 0.00", "O2 -1.31 3.86 1.04", "Rh3 0.00 1.57 -1.20", "H -0.84 3.04 1.24", "H -0.68 4.57 1.25", "Rh 1.37 -0.79 -1.19", "Rh -1.38 -0.78 -1.18", "Rh -1.35 3.88 -1.21", "Rh 1.34 3.87 -1.28", "Rh -1.34 2.32 -3.40", "Rh 1.33 2.32 -3.42", "Rh 2.71 1.57 -1.28", "Rh -2.74 1.57 -1.29", "Rh -0.01 0.01 -3.46", "Rh 5.35 -3.07 -1.28", "Rh -5.36 6.15 -1.28", "Rh 2.67 -3.07 -1.27", "Rh -4.04 3.87 -1.28"]}, "run_times": ["the ground state of a slab in VASP, in PBEsol and then RPBE and then r²SCAN (68 atoms): 3,743 s on 16 vCPUs (AMD EPYC).", "a core hole of a slab in VASP, in PBEsol and then RPBE and then r²SCAN, 3 runs (68 atoms): 1,915 to 2,130 s each on 16 vCPUs (AMD EPYC, Intel Xeon)."]}